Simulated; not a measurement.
{"formula": "La6Ge2SeS3", "space_group": "C2/m", "property": "Bader charges", "method": {"name": "r²SCAN+rVV10, with Bader's analysis of the density", "program": "our DFT code", "known_error": "In our tests on over 100 crystals, our DFT code's and VASP's mean charges of an element differed by 0.01 e in the median, and by about 0.3 e at most, in perchlorates, where our DFT code's match a calculation with all the electrons."}, "notes": ["A Bader charge is not an oxidation state: in a salt it's usually smaller, and in an alloy it also counts how the atoms share the space.", "Our own script averages the atoms' charges, and gives any maximum of the density on a bond between two like atoms of a non-metal or metalloid to those atoms.", "Electrons between the atoms, as in an electride, count as an atom's unless the density has a maximum there."], "structure": {"cell": {"a": 18.586, "b": 4.296, "c": 8.525, "beta": 102.57}, "sites": [["La", "4i", 0.1668, 0, 0.5835], ["La", "4i", 0.1692, 0, 0.0858], ["La", "4i", 0.499, 0, 0.7419], ["Ge", "4i", 0.3353, 0, 0.6705], ["Se", "2a", 0, 0, 0], ["S", "2c", 0, 0, 0.5], ["S", "4i", 0.3346, 0, 0.1656]], "relaxed_in": "r²SCAN+rVV10", "starting_structure": "a calculated one from the Alexandria database"}, "values": {"mean_charges_e": {"La": 1.6, "Ge": -1.86, "Se": -1.43, "S": -1.48}, "mean_basin_volumes_Å3": {"La": 23.3, "Ge": 35.2, "Se": 32.9, "S": 29.8}}, "ground_state": {"method": "r²SCAN+rVV10", "program": "our DFT code", "energy_above_hull_meV_per_atom": 24, "magnetic_order": "none"}, "run_times": {"this_property": ["Our DFT code, r²SCAN+rVV10 single point with Bader charges (12 atoms, 288 k-points): 29 s on 16 vCPUs (AMD EPYC)."]}}